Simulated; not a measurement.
{"formula": "ThP2O6F2", "space_group": "P-3m1", "property": "electric field gradients and quadrupole couplings", "method": {"name": "r²SCAN+rVV10", "program": "dft", "known_error": "In our tests on 74 crystals, 83 quadrupole couplings of various elements lay typically 10% from the measured ones, and within 25% four times in five, though small ones can be far off."}, "notes": ["The gradients are for atoms at rest. Vzz is the tensor's principal value of largest size. A coupling is the size of eQVzz/h, for the isotope's tabulated quadrupole moment Q (Stone, IAEA, INDC(NDS)-0833, 2021).", "Spin–orbit coupling is left out, which can move the gradients at and beside Th. In our tests it moved some heavy elements' by next to nothing, and Bi's in Bi₂Se₃ by over half.", "We haven't compared a gradient at Th with measurement, so the known error doesn't cover it.", "The remaining notes are on the crystal's structure and ground state.", "The gap in r²SCAN+rVV10 is typically 20 to 30% too narrow, by our tests."], "caution": "The crystal's structure or ground state is in some doubt; see the notes after the results.", "structure": {"cell": {"a": 5.881, "c": 5.13}, "sites": [["Th", "1a", 0, 0, 0], ["P", "2d", "1/3", "2/3", 0.3189], ["O", "6i", 0.1901, 0.8099, 0.2415], ["F", "2d", "1/3", "2/3", 0.6228]], "relaxed_in": "r²SCAN+rVV10", "starting_structure": "a calculated one, made by putting other elements into a structure from the Materials Project or the Crystallography Open Database and relaxing it with the learned potential PET-OMat"}, "values": {"sites": {"Th": {"Vzz_1e21_V_per_m2": 32.5, "asymmetry": 0.0, "isotope": "229Th", "quadrupole_coupling_size_MHz": 2447, "highest_NQR_line_MHz": 734}, "P": {"Vzz_1e21_V_per_m2": 6.15, "asymmetry": 0.0}, "O": {"Vzz_1e21_V_per_m2": 9.08, "asymmetry": 0.17, "Vzz_axis": "towards a neighbouring P", "isotope": "17O", "quadrupole_coupling_size_MHz": 5.62, "highest_NQR_line_MHz": 1.68}, "F": {"Vzz_1e21_V_per_m2": 17.3, "asymmetry": 0.0}}}, "ground_state": {"method": "r²SCAN+rVV10", "program": "dft", "energy_above_hull_meV_per_atom": 31, "magnetic_order": "none"}, "notes_on_the_results": {"notes": ["By Löwdin's projections, O's p orbital along the axis of Vzz holds 1.53 electrons, and the two across it 1.77 each on average. These counts move charge from anions to cations, so they compare only between sites with like neighbours, and to about 0.03 electron. In our tests such counts followed large changes of a gradient, but not always those of about 10%.", "The remaining notes are on the crystal's structure and ground state.", "The crystal's relaxation moved far from the starting structure."]}, "run_times": {"this_property": ["r²SCAN+rVV10 single point with electric field gradients (11 atoms, 384 k-points): 20 s on 4 vCPUs (Intel Xeon).", "r²SCAN+rVV10 single point (11 atoms, 384 k-points): 21 s on 4 vCPUs (Intel Xeon).", "Together these used 2.7 vCPU-minutes."]}}